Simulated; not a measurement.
{"formula": "Cu2HgGeTe4", "space_group": "I-42m", "property": "band gap", "method": {"name": "HSE06, without phonons or spin–orbit coupling, but for the values that name the coupling", "program": "dft", "known_error": "In our tests on 80 compounds of Cu or Ag, HSE06 missed the measured gap by 0.35 eV on average, and was usually too narrow."}, "notes": ["The change that spin–orbit coupling makes to the gap is from HSE06 made self-consistent with it.", "Coordinates of k are in the reciprocal axes of the conventional cell.", "The remaining notes are on the crystal's structure and ground state.", "r²SCAN+rVV10 puts Cu's and Ag's filled d levels too high, so such a compound's gap is typically 0.6 to 1.1 eV too narrow, and can close."], "caution": "Some of these results are doubtful; see the notes after them.", "structure": {"cell": {"a": 6.153, "c": 11.908}, "sites": [["Cu", "4d", 0, 0.5, 0.25], ["Hg", "2a", 0, 0, 0], ["Ge", "2b", 0, 0, 0.5], ["Te", "8i", 0.2357, 0.2357, 0.3617]], "relaxed_in": "r²SCAN+rVV10", "starting_structure": "a calculated one, made by putting other elements into a structure from the Materials Project or the Crystallography Open Database and relaxing it with the learned potential PET-OMat"}, "values": {"band_gap_eV": 0.37, "gap_type": "indirect", "valence_top_at": "Γ", "conduction_bottom_at": "zone-boundary point k = (0.5, 0.5, 0)", "least_direct_gap_eV": 0.42, "least_direct_gap_at": "Γ", "band_gap_with_spin_orbit_eV": 0.13, "least_direct_gap_with_spin_orbit_eV": 0.17}, "ground_state": {"method": "r²SCAN+rVV10", "program": "dft", "energy_above_hull_meV_per_atom": 1, "band_gap_eV": 0.0, "band_gap_with_spin_orbit_eV": 0.0, "magnetic_order": "none"}, "notes_on_the_results": {"notes": ["In so narrow a gap the coupling may have inverted the bands, which this calculation doesn't check."]}, "run_times": {"this_property": ["HSE06 single point with band energies, 2 runs (8 atoms, 75 k-points): 44 s (bands at 2 k-points) and 44 s (bands at 3 k-points) on 16 vCPUs (AMD EPYC).", "HSE06 single point (8 atoms, 75 k-points): 40 s on 16 vCPUs (AMD EPYC).", "HSE06+SOC single point with band energies, 4 runs (8 atoms, 75 k-points): from 3.0 min (bands at 1 k-point) to 4.2 min (bands at 3 k-points) on 32 vCPUs (AMD EPYC), summing to 15 min.", "Together these used 8.6 vCPU-hours."]}}